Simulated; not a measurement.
{"formula": "La4Zn3Sn", "space_group": "R-3m", "property": "electric field gradients and quadrupole couplings", "method": {"name": "r²SCAN", "program": "dft", "known_error": "In our tests on 74 crystals, 83 quadrupole couplings of various elements lay typically 10% from the measured ones, and within 25% four times in five, though small ones can be far off."}, "notes": ["The gradients are for atoms at rest. Vzz is the tensor's principal value of largest size. A coupling is the size of eQVzz/h, for the isotope's tabulated quadrupole moment Q (Stone, IAEA, INDC(NDS)-0833, 2021). A site's number counts its element's sites in the structure's order.", "Spin–orbit coupling is left out, which can move the gradients at and beside Sn. In our tests it moved some heavy elements' by next to nothing, and Bi's in Bi₂Se₃ by over half."], "caution": "Some of these results are doubtful; see the notes after them.", "structure": {"cell": {"a": 5.373, "c": 26.734}, "sites": [["La", "6c", 0, 0, 0.121], ["La", "6c", 0, 0, 0.3704], ["Zn", "3a", 0, 0, 0], ["Zn", "6c", 0, 0, 0.2537], ["Sn", "3b", 0, 0, 0.5]], "relaxed_in": "r²SCAN", "starting_structure": "a calculated one from the Alexandria database"}, "values": {"sites": {"La1": {"Vzz_1e21_V_per_m2": -1.75, "asymmetry": 0.0, "Vzz_axis": "along c (towards a neighbouring Zn)", "isotope": "139La", "quadrupole_coupling_size_MHz": 8.73, "highest_NQR_line_MHz": 1.87}, "La2": {"Vzz_1e21_V_per_m2": 0.21, "asymmetry": 0.0, "Vzz_axis": "along c (along its bonds to Sn and Zn)", "isotope": "139La", "quadrupole_coupling_size_MHz": 1.02, "highest_NQR_line_MHz": 0.219}, "Zn1": {"Vzz_1e21_V_per_m2": -0.6, "asymmetry": 0.0, "isotope": "67Zn", "quadrupole_coupling_size_MHz": 1.78, "highest_NQR_line_MHz": 0.535}, "Zn2": {"Vzz_1e21_V_per_m2": 0.82, "asymmetry": 0.0, "isotope": "67Zn", "quadrupole_coupling_size_MHz": 2.42, "highest_NQR_line_MHz": 0.725}, "Sn": {"Vzz_1e21_V_per_m2": 2.77, "asymmetry": 0.0}}}, "ground_state": {"method": "r²SCAN", "program": "dft", "energy_above_hull_meV_per_atom": 53, "magnetic_order": "none"}, "notes_on_the_results": {"notes": ["At La2, a coarser mesh of k-points changes the gradient by 20%.", "At Zn1, Zn2 and Sn, a coarser mesh of k-points may change the gradient by up to a quarter, or by 0.04 × 10²¹ V/m² where it is small."]}, "run_times": {"this_property": ["r²SCAN single point with electric field gradients, 2 runs (8 atoms): 10 s (864 k-points) and 19 s (2,025 k-points) on 16 vCPUs (AMD EPYC)."]}}